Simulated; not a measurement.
{"series": "F beside C on the O site of amorphous In₂O₃ in a stack of amorphous HfO₂ on amorphous In₂O₃, by its depth at interface 1, amorphous In₂O₃ under amorphous HfO₂", "what_changes": "its depth, and with it the local bonds and strain, which differ from site to site", "about": "These values are gathered from the members' own records, and the series may have further members that aren't given here. A pair of members is compared in the methods that have both. The methods disagree on it if two put it in opposite orders, each by more than any stated margin, and it's otherwise too close to tell if one is within that margin. Signs are counted likewise. A percentage is null where the mean size is within the margin. Agreement between methods doesn't show that they're right.", "quantities": [{"quantity": "the binding energy against the free atoms or radicals, in eV, with the Fermi level at mid-gap in amorphous In₂O₃", "methods_and_checks": ["Plane-wave PAW DFT, with waves that fade out about a cutoff of 510 eV and end at 561, the one k-point (¼, ¼, ¼) and 0.01 eV of Gaussian smearing. The meta-GGA r²SCAN and the screened hybrid HSE06 each relaxed all the atoms, at a fixed lattice. The learned potential PET-MAD proposed the forms. Each defect is in its lowest held charge, and a group such as OH is whole unless a note says otherwise. A layer's band edges are calculated apart, in the same functional on a k-mesh, and lined up by the potential at its inner atoms. They are the bulk material's, and lack a thin layer's confinement, though a monolayer's are those of the lone sheet. A crystal's have r²SCAN's shift from spin–orbit coupling, which nothing else has, and a glass's lie in the tails of its bands. Against 10 measured activation energies of H₂'s reaction with dangling bonds and of the H's loss, with zero-point terms, HSE06 was 0.35 eV off on average (16% of their size). That missed our marks, but beat predicting no change between like cases. The others' mean misses were: HISS 0.36 eV (17%), r²SCAN 0.39 eV (18%). At the Si and Ge of a channel, its barriers counted from H₂ in the gas were on average 0.33 eV too low (21%), and its energies to free an H atom 0.48 eV too high (18%). Some of the measured barriers count from H₂ dissolved in the oxide, which could move that first error by 0.1 eV (6%) either way. Those are all in Si, SiGe, SiC or SiO₂, and no other material's, passivant's or step's energy was checked. r²SCAN's anharmonic X–H stretches were on average 2.6% from 12 measured ones, some of them on free surfaces. That failed our check, as it did no better between like cases than predicting no change. Against 10 measured levels of dangling bonds at Si and SiC under SiO₂, HSE06 was 0.58 eV off on average (28% of the gap). That failed our check, as it did no better between like cases than predicting no change. On Si its +1/0 levels were on average 0.31 eV too low (28%), and its 0/−1 levels 0.13 eV too high (12%). On SiC those of a C adatom over a second-layer C, which may not be the measured centre, were 2.01 eV too high (62%). Against 46 measured levels of main-group defects in bulk crystals, placed in the middle of such stacks' channels, HSE06 gave a value for 43, and was 0.13 eV off on average (7% of the gap). That missed our marks, but beat predicting no change between like cases. Against 24 measured levels of transition metals placed likewise, HSE06 was 0.18 eV off on average (13% of the gap). That passed our check. Against 9 measured levels in insulators, which are less surely assigned, HSE06 gave a value for 7, and was 0.54 eV off on average (8% of the insulator's calculated gap), mostly too low. That missed our marks, but beat predicting no change between like cases. Against 36 measured valence offsets at insulators, HSE06 was 0.73 eV off on average (36% of their size), mostly too low. That missed our marks, but beat predicting no change between like cases. HSE06's isotropic hyperfine couplings were a median of 22% from 9 measured ones. That missed our marks, but beat predicting no change between like cases."], "members": [{"member": "at a depth of 0.7 Å (O237, which was bonded to two In and one Hf)", "note": "At mid-gap HSE06 has the charge +6 when bare, and +5 with the passivant. Bare: In r²SCAN charge +6 lies 0.25 eV lower, by its relaxation alone, once the defect has moved to a site nearby, which isn't counted here. Bare: In HSE06 these atoms have left their sites in the clean stack, by up to 2.8 Å: in charge +6, C251, O61 and O107; in charge +5, C251 and O61; in charge +4, O61; in charge +3, O220; in charge +2, O107 and O220; in charge +1, O107. The energies and levels of such a charge include that rearrangement. Bare: In charge −1 the atoms ended in different forms in HSE06 and r²SCAN, so part of their difference is one of structure. Bare: In HSE06's charge +4 the stack has rebonded well beyond the defect, and an atom over 5 Å away has moved by over 1 Å. Its energy and levels include that rearrangement. With the passivant: In HSE06 these atoms have left their sites in the clean stack, by up to 3.4 Å: in charge +5, C251, In3, O111, O128 and O130; in charge +4, In3 and O107; in charge +3, O61 and O111; in charge +2 and +1, In3, O107 and O220; in charge 0, O107; in charge −1, −2 and −3, C251 and O220. The energies and levels of such a charge include that rearrangement. With the passivant: In charge +4, +3 and −1 the atoms ended in different forms in HSE06 and r²SCAN, so part of their difference is one of structure. With the passivant: In HSE06's charge +5 the stack has rebonded well beyond the defect, and an atom over 5 Å away has moved by over 1 Å. Its energy and levels include that rearrangement. "}, {"member": "at a depth of 2.3 Å (O130, which was bonded to four In)", "note": "At mid-gap HSE06 has the charge +6 when bare, and +5 with the passivant. Bare: In HSE06 these atoms have left their sites in the clean stack, by up to 2.1 Å: in charge +6 and +4, C251, In29 and O250. The energies and levels of such a charge include that rearrangement. Bare: In HSE06's charge +4 the stack has rebonded well beyond the defect, and an atom over 5 Å away has moved by over 1 Å. Its energy and levels include that rearrangement. With the passivant: In HSE06 these atoms have left their sites in the clean stack, by up to 2.7 Å: in charge +5, C251, In29, O173 and O250; in charge +3, C251, In29 and O173. The energies and levels of such a charge include that rearrangement. With the passivant: In HSE06's charge +5 the stack has rebonded well beyond the defect, and an atom over 5 Å away has moved by over 1 Å. Its energy and levels include that rearrangement. With the passivant: In HSE06 the far atoms' potential fits the model of charge +5 poorly, so its correction is less sure."}, {"member": "at a depth of 6.4 Å (O86, which was bonded to four In)", "note": "At mid-gap HSE06 has the charge +6 when bare, and +5 with the passivant. Bare: In HSE06 these atoms have left their sites in the clean stack, by up to 2.7 Å: in charge +6, C251, In5, In28, In44, In50, O61 and O121; in charge +5, In5, In28, In44, In50 and O61; in charge +4, In5, In28, In44, In50, O61 and O121. The energies and levels of such a charge include that rearrangement. Bare: In HSE06's charge +6, +5 and +4 the stack has rebonded well beyond the defect, and an atom over 5 Å away has moved by over 1 Å. Its energy and levels include that rearrangement. Bare: In HSE06 the far atoms' potential fits the model of charge +6 poorly, so its correction is less sure. With the passivant: In HSE06 these atoms have left their sites in the clean stack, by up to 2.9 Å: in charge +5, C251, In5, In28, In44, O61 and O128; in charge +3, C251, O61 and O128. The energies and levels of such a charge include that rearrangement. With the passivant: In charge +3 the atoms ended in different forms in HSE06 and r²SCAN, so part of their difference is one of structure. With the passivant: In HSE06's charge +5 the stack has rebonded well beyond the defect, and an atom over 5 Å away has moved by over 1 Å. Its energy and levels include that rearrangement. With the passivant: In HSE06 the far atoms' potential fits the model of charge +5 poorly, so its correction is less sure.", "HSE06": 3.81, "HISS": 3.97, "r²SCAN": 4.55}]}, {"quantity": "the energy that passivation takes up, in eV, with atoms exchanged with their elements and the Fermi level at mid-gap in amorphous In₂O₃", "methods_and_checks": ["Plane-wave PAW DFT, with waves that fade out about a cutoff of 510 eV and end at 561, the one k-point (¼, ¼, ¼) and 0.01 eV of Gaussian smearing. The meta-GGA r²SCAN and the screened hybrid HSE06 each relaxed all the atoms, at a fixed lattice. The learned potential PET-MAD proposed the forms. Each defect is in its lowest held charge, and a group such as OH is whole unless a note says otherwise. A layer's band edges are calculated apart, in the same functional on a k-mesh, and lined up by the potential at its inner atoms. They are the bulk material's, and lack a thin layer's confinement, though a monolayer's are those of the lone sheet. A crystal's have r²SCAN's shift from spin–orbit coupling, which nothing else has, and a glass's lie in the tails of its bands. Against 10 measured activation energies of H₂'s reaction with dangling bonds and of the H's loss, with zero-point terms, HSE06 was 0.35 eV off on average (16% of their size). That missed our marks, but beat predicting no change between like cases. The others' mean misses were: HISS 0.36 eV (17%), r²SCAN 0.39 eV (18%). At the Si and Ge of a channel, its barriers counted from H₂ in the gas were on average 0.33 eV too low (21%), and its energies to free an H atom 0.48 eV too high (18%). Some of the measured barriers count from H₂ dissolved in the oxide, which could move that first error by 0.1 eV (6%) either way. Those are all in Si, SiGe, SiC or SiO₂, and no other material's, passivant's or step's energy was checked. r²SCAN's anharmonic X–H stretches were on average 2.6% from 12 measured ones, some of them on free surfaces. That failed our check, as it did no better between like cases than predicting no change. Against 10 measured levels of dangling bonds at Si and SiC under SiO₂, HSE06 was 0.58 eV off on average (28% of the gap). That failed our check, as it did no better between like cases than predicting no change. On Si its +1/0 levels were on average 0.31 eV too low (28%), and its 0/−1 levels 0.13 eV too high (12%). On SiC those of a C adatom over a second-layer C, which may not be the measured centre, were 2.01 eV too high (62%). Against 46 measured levels of main-group defects in bulk crystals, placed in the middle of such stacks' channels, HSE06 gave a value for 43, and was 0.13 eV off on average (7% of the gap). That missed our marks, but beat predicting no change between like cases. Against 24 measured levels of transition metals placed likewise, HSE06 was 0.18 eV off on average (13% of the gap). That passed our check. Against 9 measured levels in insulators, which are less surely assigned, HSE06 gave a value for 7, and was 0.54 eV off on average (8% of the insulator's calculated gap), mostly too low. That missed our marks, but beat predicting no change between like cases. Against 36 measured valence offsets at insulators, HSE06 was 0.73 eV off on average (36% of their size), mostly too low. That missed our marks, but beat predicting no change between like cases. HSE06's isotropic hyperfine couplings were a median of 22% from 9 measured ones. That missed our marks, but beat predicting no change between like cases."], "members": [{"member": "at a depth of 0.7 Å (O237, which was bonded to two In and one Hf)", "note": "At mid-gap HSE06 has the charge +6 when bare, and +5 with the passivant. Bare: In r²SCAN charge +6 lies 0.25 eV lower, by its relaxation alone, once the defect has moved to a site nearby, which isn't counted here. Bare: In HSE06 these atoms have left their sites in the clean stack, by up to 2.8 Å: in charge +6, C251, O61 and O107; in charge +5, C251 and O61; in charge +4, O61; in charge +3, O220; in charge +2, O107 and O220; in charge +1, O107. The energies and levels of such a charge include that rearrangement. Bare: In charge −1 the atoms ended in different forms in HSE06 and r²SCAN, so part of their difference is one of structure. Bare: In HSE06's charge +4 the stack has rebonded well beyond the defect, and an atom over 5 Å away has moved by over 1 Å. Its energy and levels include that rearrangement. With the passivant: In HSE06 these atoms have left their sites in the clean stack, by up to 3.4 Å: in charge +5, C251, In3, O111, O128 and O130; in charge +4, In3 and O107; in charge +3, O61 and O111; in charge +2 and +1, In3, O107 and O220; in charge 0, O107; in charge −1, −2 and −3, C251 and O220. The energies and levels of such a charge include that rearrangement. With the passivant: In charge +4, +3 and −1 the atoms ended in different forms in HSE06 and r²SCAN, so part of their difference is one of structure. With the passivant: In HSE06's charge +5 the stack has rebonded well beyond the defect, and an atom over 5 Å away has moved by over 1 Å. Its energy and levels include that rearrangement. "}, {"member": "at a depth of 2.3 Å (O130, which was bonded to four In)", "note": "At mid-gap HSE06 has the charge +6 when bare, and +5 with the passivant. Bare: In HSE06 these atoms have left their sites in the clean stack, by up to 2.1 Å: in charge +6 and +4, C251, In29 and O250. The energies and levels of such a charge include that rearrangement. Bare: In HSE06's charge +4 the stack has rebonded well beyond the defect, and an atom over 5 Å away has moved by over 1 Å. Its energy and levels include that rearrangement. With the passivant: In HSE06 these atoms have left their sites in the clean stack, by up to 2.7 Å: in charge +5, C251, In29, O173 and O250; in charge +3, C251, In29 and O173. The energies and levels of such a charge include that rearrangement. With the passivant: In HSE06's charge +5 the stack has rebonded well beyond the defect, and an atom over 5 Å away has moved by over 1 Å. Its energy and levels include that rearrangement. With the passivant: In HSE06 the far atoms' potential fits the model of charge +5 poorly, so its correction is less sure."}, {"member": "at a depth of 6.4 Å (O86, which was bonded to four In)", "note": "At mid-gap HSE06 has the charge +6 when bare, and +5 with the passivant. Bare: In HSE06 these atoms have left their sites in the clean stack, by up to 2.7 Å: in charge +6, C251, In5, In28, In44, In50, O61 and O121; in charge +5, In5, In28, In44, In50 and O61; in charge +4, In5, In28, In44, In50, O61 and O121. The energies and levels of such a charge include that rearrangement. Bare: In HSE06's charge +6, +5 and +4 the stack has rebonded well beyond the defect, and an atom over 5 Å away has moved by over 1 Å. Its energy and levels include that rearrangement. Bare: In HSE06 the far atoms' potential fits the model of charge +6 poorly, so its correction is less sure. With the passivant: In HSE06 these atoms have left their sites in the clean stack, by up to 2.9 Å: in charge +5, C251, In5, In28, In44, O61 and O128; in charge +3, C251, O61 and O128. The energies and levels of such a charge include that rearrangement. With the passivant: In charge +3 the atoms ended in different forms in HSE06 and r²SCAN, so part of their difference is one of structure. With the passivant: In HSE06's charge +5 the stack has rebonded well beyond the defect, and an atom over 5 Å away has moved by over 1 Å. Its energy and levels include that rearrangement. With the passivant: In HSE06 the far atoms' potential fits the model of charge +5 poorly, so its correction is less sure.", "HSE06": -3.03, "r²SCAN": -3.69}]}, {"quantity": "the level +5/+3 with the passivant, in eV over the valence edge of amorphous In₂O₃", "methods_and_checks": ["Plane-wave PAW DFT, with waves that fade out about a cutoff of 510 eV and end at 561, the one k-point (¼, ¼, ¼) and 0.01 eV of Gaussian smearing. The meta-GGA r²SCAN and the screened hybrid HSE06 each relaxed all the atoms, at a fixed lattice. The learned potential PET-MAD proposed the forms. Each defect is in its lowest held charge, and a group such as OH is whole unless a note says otherwise. A layer's band edges are calculated apart, in the same functional on a k-mesh, and lined up by the potential at its inner atoms. They are the bulk material's, and lack a thin layer's confinement, though a monolayer's are those of the lone sheet. A crystal's have r²SCAN's shift from spin–orbit coupling, which nothing else has, and a glass's lie in the tails of its bands. Against 10 measured activation energies of H₂'s reaction with dangling bonds and of the H's loss, with zero-point terms, HSE06 was 0.35 eV off on average (16% of their size). That missed our marks, but beat predicting no change between like cases. The others' mean misses were: HISS 0.36 eV (17%), r²SCAN 0.39 eV (18%). At the Si and Ge of a channel, its barriers counted from H₂ in the gas were on average 0.33 eV too low (21%), and its energies to free an H atom 0.48 eV too high (18%). Some of the measured barriers count from H₂ dissolved in the oxide, which could move that first error by 0.1 eV (6%) either way. Those are all in Si, SiGe, SiC or SiO₂, and no other material's, passivant's or step's energy was checked. r²SCAN's anharmonic X–H stretches were on average 2.6% from 12 measured ones, some of them on free surfaces. That failed our check, as it did no better between like cases than predicting no change. Against 10 measured levels of dangling bonds at Si and SiC under SiO₂, HSE06 was 0.58 eV off on average (28% of the gap). That failed our check, as it did no better between like cases than predicting no change. On Si its +1/0 levels were on average 0.31 eV too low (28%), and its 0/−1 levels 0.13 eV too high (12%). On SiC those of a C adatom over a second-layer C, which may not be the measured centre, were 2.01 eV too high (62%). Against 46 measured levels of main-group defects in bulk crystals, placed in the middle of such stacks' channels, HSE06 gave a value for 43, and was 0.13 eV off on average (7% of the gap). That missed our marks, but beat predicting no change between like cases. Against 24 measured levels of transition metals placed likewise, HSE06 was 0.18 eV off on average (13% of the gap). That passed our check. Against 9 measured levels in insulators, which are less surely assigned, HSE06 gave a value for 7, and was 0.54 eV off on average (8% of the insulator's calculated gap), mostly too low. That missed our marks, but beat predicting no change between like cases. Against 36 measured valence offsets at insulators, HSE06 was 0.73 eV off on average (36% of their size), mostly too low. That missed our marks, but beat predicting no change between like cases. HSE06's isotropic hyperfine couplings were a median of 22% from 9 measured ones. That missed our marks, but beat predicting no change between like cases."], "members": [{"member": "at a depth of 0.7 Å (O237, which was bonded to two In and one Hf)", "note": "Bare: In r²SCAN charge +6 lies 0.25 eV lower, by its relaxation alone, once the defect has moved to a site nearby, which isn't counted here. Bare: In HSE06 these atoms have left their sites in the clean stack, by up to 2.8 Å: in charge +6, C251, O61 and O107; in charge +5, C251 and O61; in charge +4, O61; in charge +3, O220; in charge +2, O107 and O220; in charge +1, O107. The energies and levels of such a charge include that rearrangement. Bare: In charge −1 the atoms ended in different forms in HSE06 and r²SCAN, so part of their difference is one of structure. Bare: In HSE06's charge +4 the stack has rebonded well beyond the defect, and an atom over 5 Å away has moved by over 1 Å. Its energy and levels include that rearrangement. With the passivant: In HSE06 these atoms have left their sites in the clean stack, by up to 3.4 Å: in charge +5, C251, In3, O111, O128 and O130; in charge +4, In3 and O107; in charge +3, O61 and O111; in charge +2 and +1, In3, O107 and O220; in charge 0, O107; in charge −1, −2 and −3, C251 and O220. The energies and levels of such a charge include that rearrangement. With the passivant: In charge +4, +3 and −1 the atoms ended in different forms in HSE06 and r²SCAN, so part of their difference is one of structure. With the passivant: In HSE06's charge +5 the stack has rebonded well beyond the defect, and an atom over 5 Å away has moved by over 1 Å. Its energy and levels include that rearrangement. "}, {"member": "at a depth of 2.3 Å (O130, which was bonded to four In)", "note": "Bare: In HSE06 these atoms have left their sites in the clean stack, by up to 2.1 Å: in charge +6 and +4, C251, In29 and O250. The energies and levels of such a charge include that rearrangement. Bare: In HSE06's charge +4 the stack has rebonded well beyond the defect, and an atom over 5 Å away has moved by over 1 Å. Its energy and levels include that rearrangement. With the passivant: In HSE06 these atoms have left their sites in the clean stack, by up to 2.7 Å: in charge +5, C251, In29, O173 and O250; in charge +3, C251, In29 and O173. The energies and levels of such a charge include that rearrangement. With the passivant: In HSE06's charge +5 the stack has rebonded well beyond the defect, and an atom over 5 Å away has moved by over 1 Å. Its energy and levels include that rearrangement. With the passivant: In HSE06 the far atoms' potential fits the model of charge +5 poorly, so its correction is less sure.", "HSE06": 2.42, "HISS": 3.02, "TASK": 1.93, "r²SCAN": 1.6}, {"member": "at a depth of 6.4 Å (O86, which was bonded to four In)", "note": "Bare: In HSE06 these atoms have left their sites in the clean stack, by up to 2.7 Å: in charge +6, C251, In5, In28, In44, In50, O61 and O121; in charge +5, In5, In28, In44, In50 and O61; in charge +4, In5, In28, In44, In50, O61 and O121. The energies and levels of such a charge include that rearrangement. Bare: In HSE06's charge +6, +5 and +4 the stack has rebonded well beyond the defect, and an atom over 5 Å away has moved by over 1 Å. Its energy and levels include that rearrangement. Bare: In HSE06 the far atoms' potential fits the model of charge +6 poorly, so its correction is less sure. With the passivant: In HSE06 these atoms have left their sites in the clean stack, by up to 2.9 Å: in charge +5, C251, In5, In28, In44, O61 and O128; in charge +3, C251, O61 and O128. The energies and levels of such a charge include that rearrangement. With the passivant: In charge +3 the atoms ended in different forms in HSE06 and r²SCAN, so part of their difference is one of structure. With the passivant: In HSE06's charge +5 the stack has rebonded well beyond the defect, and an atom over 5 Å away has moved by over 1 Å. Its energy and levels include that rearrangement. With the passivant: In HSE06 the far atoms' potential fits the model of charge +5 poorly, so its correction is less sure.", "HSE06": 3.77, "HISS": 4.43, "TASK": 3.14, "r²SCAN": 2.88}]}]}